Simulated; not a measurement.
{"formula": "Ag2Zn7", "space_group": "Cmcm", "property": "optical response and colour of a metal", "method": {"name": "r²SCAN", "program": "dft", "known_error": "In our tests on 21 metals, its reflectance near 633 nm missed the measured one by 4 percentage points in the median, but by 19 to 28 in copper, TiN and AuAl₂, and in an earlier test by 38 in VN."}, "notes": ["The spectrum is that of independent particles, without local fields or spin–orbit coupling. The free electrons' damping isn't calculated, but taken as 0.1 eV. The transitions between bands are smeared by 0.1 eV, and their lifetimes, which would smooth peaks and dips, are left out.", "A reflectance is a flat surface's at normal incidence, and the colour is that of its mirror reflection in daylight. They and ε are means over polarisations. The film is free-standing and has that mean ε, and the sunlight is AM1.5G. The sphere is far smaller than the wavelength, and a value for a range is a mean over photon energy.", "r²SCAN puts the filled d bands of Ag too high, so any transitions from them begin too low, in a true metal by some tenths of an eV.", "The lowest plasmon is taken as the first energy at which ε₁ rises through zero with an ε₂ under 2, or under 5 if that zero is sharp. The strongest peak of energy loss can lie far higher. Over 8 eV ε₁ often grazes zero, so the plasmon can be many eV wide, and another zero could have counted. Its energy hasn't been tested against measurement."], "caution": "The crystal's structure or ground state is in some doubt; see the notes after the results.", "structure": {"cell": {"a": 8.423, "b": 4.831, "c": 13.016}, "sites": [["Ag", "8f", 0, 0.1768, 0.0884], ["Zn", "4c", 0, 0.8162, 0.25], ["Zn", "8g", 0.1781, 0.3479, 0.25], ["Zn", "16h", 0.1688, 0.3305, 0.5833]], "relaxed_in": "r²SCAN", "starting_structure": "a calculated one from the Open Quantum Materials Database"}, "values": {"unscreened_plasma_energy_of_free_electrons_eV": 7.3, "least_unscreened_plasma_energy_over_polarisations_eV": 6.62, "polarisation_of_plasmon_and_onset": "along c", "lowest_plasmon_eV": 11.19, "interband_onset_eV": null, "reflectance_percent": {"450 nm": 74, "550 nm": 68, "633 nm": 68, "650 nm": 67}, "permittivity_at_633_nm": {"ε1": -10, "ε2": 34}, "interband_ε2": {"0.5 eV": 76, "0.75 eV": 74, "1 eV": 39, "1.25 eV": 20, "1.5 eV": 19, "2 eV": 33, "3 eV": 16, "5 eV": 2.3}, "plasmonic_quality_−ε1/ε2_at_633_nm": 0.3, "colour_CIELAB": {"L*": 86, "a*": 2, "b*": -4, "C*": 4}, "sunlight_absorbed_by_an_opaque_piece_percent": 26, "daylight_through_a_10_nm_film_percent": 12, "width_of_hyperbolic_range_eV": 0.0, "absorption_of_a_small_sphere_in_water_um2_per_um3": {"400 to 700 nm": 8.2, "700 to 1350 nm": 3.8}, "mean_interband_ε2_from_800_to_2500_nm": 44}, "ground_state": {"method": "r²SCAN", "program": "dft", "energy_above_hull_meV_per_atom": 0, "magnetic_order": "none"}, "notes_on_the_results": {"notes": ["The free electrons' plasma energy is 7.30 eV (6.6 along a, 6.9 along b and 8.3 along c). The plasmon is given for light polarised along c, where the crystal conducts best. With the transitions between bands, the lowest plasmon lies at 11.19 eV, where that polarisation's ε₁ rises through zero and ε₂, with the free electrons' part, is 1.4.", "Up to 8 eV, the mean ε₂ of the transitions between bands has a local peak of 34 at 1.9 eV. For light polarised along c, the ε₂ of the transitions between bands is already over 1 at 0.3 eV, the lowest energy that is looked at, so no onset is given. A clear window, in which it stays under 1 just above the plasmon, is looked for only where the plasmon lies under 5 eV.", "Between 0.5 and 5 eV, a small sphere of it in water absorbs with its most prominent peak at 1.53 eV, where its cross-section for each volume is 6.9 μm² per μm³ and ε is −8.4 + 19i for the polarisation that absorbs most. By 5 eV that cross-section has risen further, to 134. The sphere's plasmon needs ε₁ near −3.5 and a small ε₂.", "The remaining notes are on the crystal's structure and ground state.", "The crystal's relaxation moved far from the starting structure."]}, "run_times": {"this_property": ["r²SCAN single point with independent-particle optics (18 atoms, 240 k-points, 205 bands, k·p interpolation between the k-points): 88 s on 16 vCPUs (AMD EPYC)."]}}